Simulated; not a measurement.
{"formula": "La2Al2GeS8", "space_group": "Cmc2_1", "property": "piezoelectric response", "method": {"name": "r²SCAN, from the Berry phases and stresses of strained cells, the Born charges and the vibrations at Γ, at 0 K", "program": "dft", "known_error": "In our tests of r²SCAN on three crystals like wurtzite, d₃₃ was 2 to 20% from the measured one, and a soft crystal's coefficients, or those whose electrons' and atoms' parts largely cancel, can be much further off."}, "notes": ["The coefficients are the independent ones of one domain, in Voigt's notation, with x along a and y in the plane of a and b. e is for a held strain, and d for a free crystal. Both change sign in the inverted crystal.", "The remaining notes are on the crystal's structure and ground state.", "The gap in r²SCAN is typically 20 to 30% too narrow, by our tests."], "values": {"largest_longitudinal_e_C_per_m2": 0.73, "largest_longitudinal_d_pC_per_N": 13.4, "largest_shear_d_pC_per_N": 12.3, "size_of_hydrostatic_d_pC_per_N": 8.9, "largest_longitudinal_g_mV_m_per_N": 105, "largest_thickness_coupling_k2_percent": 6.5, "largest_shear_thickness_coupling_k2_percent": 3.6, "largest_clamped_film_e31f_C_per_m2": 0.34, "largest_harvesting_figure_GPa": 0.9, "e_C_per_m2": {"e15": 0.02, "e24": 0.2, "e31": 0.03, "e32": 0.08, "e33": 0.73}, "d_pC_per_N": {"d15": 0.9, "d24": 10.9, "d31": -2.9, "d32": -1.6, "d33": 13.4}, "elastic_constants_GPa": {"C11": 115, "C12": 48.5, "C13": 32.3, "C22": 105, "C23": 29.0, "C33": 64.7, "C44": 18.6, "C55": 23.4, "C66": 34.5}}, "structure": {"cell": {"a": 17.71, "b": 5.822, "c": 11.518}, "sites": [["La", "8b", 0.1381, 0.0388, 0], ["Al", "8b", 0.1937, 0.4937, 0.2923], ["Ge", "4a", 0, 0.4215, 0.726], ["S", "4a", 0, 0.2035, 0.5706], ["S", "4a", 0, 0.2334, 0.8921], ["S", "8b", 0.0919, 0.3101, 0.2235], ["S", "8b", 0.1902, 0.1327, 0.7423], ["S", "8b", 0.1916, 0.4642, 0.4835]], "relaxed_in": "r²SCAN", "starting_structure": "a guess, made by putting other elements into another crystal's structure, and relaxing or resizing it with learned potentials"}, "ground_state": {"method": "r²SCAN", "program": "dft", "energy_above_hull_meV_per_atom": 0, "magnetic_order": "none"}, "notes_on_the_results": {"notes": ["The longitudinal e is largest in size along c, at +0.73 C/m². Of that, −0.23 comes from the electrons with the atoms held, and +0.96 from the atoms' shifts.", "A plate's most nearly longitudinal thickness vibration has a coupling k² of up to 6.5%, with the plate's normal along c. Along it, the static permittivity with the cell held is 13.4, and the stiffness against stretching is 65 GPa. A shear thickness vibration's k² is up to 3.6%, with the normal along (x, y, z) = (0.56, 0.00, 0.83). Its motion is along (x, y, z) = (0.72, 0.00, −0.70), with an e of 0.34 C/m² in size and a stiffness at zero field of 26.1 GPa. The static permittivity along that normal is 13.0.", "In a film that its substrate holds in the plane, the transverse coefficient e₃₁,f, which is the charge on its faces for a stretch in the plane, is up to 0.34 C/m² in size, with the film's normal along c. With that normal, e₃₁,f is −0.34 C/m² for a stretch along (x, y, z) = (1.00, 0.00, 0.00), against −0.25 for one across that. Of the −0.34, +0.29 comes from the electrons with the atoms held, and −0.63 from the atoms' shifts. The harvesting figure e₃₁,f²/ε is up to 0.90 GPa, with the normal along c, where the film's relative permittivity is 14.3.", "In size, the largest longitudinal d is 13.4 pC/N, along c. The largest voltage coefficient g of a plate with electrodes on its faces, which is d over the free crystal's permittivity, both along its normal, is 105 mV m/N, along c. The largest shear coefficient of any cut is 12.3 pC/N in size, with the field along (x, y, z) = (0.58, 0.00, 0.81), and the shear in a plane that contains the field. The hydrostatic coefficient, which is the polarisation that an equal pressure on all sides gives, is 8.9 pC/N in size. For a field along the polar axis, in whichever sense gives the larger result, the least of the three principal strain coefficients is −2.9 pC/N."]}, "run_times": {"this_property": ["r²SCAN DFPT Γ-point phonons, permittivity and Born charges with their ground state (26 atoms, 45 k-points, further k-points of its own for the field's response): 1.8 min on 16 vCPUs (AMD EPYC).", "r²SCAN single point with Berry-phase polarisation, 7 runs (26 atoms, 75 k-points): 13 to 40 s each on 16 vCPUs, summing to 2.8 min.", "Together these used 74 vCPU-minutes."]}}